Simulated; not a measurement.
{"step": "CH3CH* → CH2CH* + H*", "face": "Co(0001)", "about": "Part of a network of reactions for the thermal atomic layer deposition of Co on itself. The slab was cut from the crystal at rev-vdW-DF2's lattice (a = 2.478, c = 4.003 Å), and is 6.0 Å thick, with its lowest 50% of atoms held. It's a magnet in rev-vdW-DF2, with up to 1.7 μB on an atom, and the learned potentials that proposed its structures take no spin. In rev-vdW-DF2's tests of this slab with Cl, CO and an adatom, a finer k-mesh than the energies' moved an energy of adsorption by up to 0.02 eV (1.2%), a wider cell (where the site was the same) by 0.01 eV (0.7%), and more held layers by 0.02 eV (0.9%), where the percentages are of those energies' mean size. r²SCAN+rVV10 makes the clean slab a stronger magnet than rev-vdW-DF2 does (1.80 μB an atom against 1.67), and can stand apart on it: counted from CH₄ and H₂, it puts a C atom 0.67 eV higher, against at most 0.13 on the pure metals without spin.", "method": "Plane-wave PAW DFT in our DFT code. rev-vdW-DF2 made the structures and vibrations, from starts that learned potentials proposed, and r²SCAN+rVV10, optB88-vdW and RPBE are single points on those structures. optB88-vdW is close kin to rev-vdW-DF2, so their agreement shows little, and RPBE has no dispersion, so it binds large fragments too weakly. A star marks what is adsorbed. Each fragment is alone in its cell on a clean face, where a film that grows is crowded and rough. Energies are electronic, with no zero-point energy unless they say so. The slab is Co64, with its lowest 32 atoms held, in a cell of 0.85 nm² by 22.5 Å, with a dipole correction. Its k-mesh is 2×2 shifted for structures and 3×3 shifted for energies, which are extrapolated from a Gaussian smearing of 0.2 eV. Each energy had a search for lower electronic states. rev-vdW-DF2's also tested for a magnet, and the other methods have spin only where it found one. Wavenumbers are with the slab held still, so by the reduced mass the stretch of a bond to one of its atoms is too low, by up to about half where that atom is much the lighter. Reactants and products are each at their lowest found, and apart, from runs that aren't among those timed here. Atoms count as bonded within 1.22 times the sum of their covalent radii plus 0.1 Å, and hollows of different stacking aren't told apart.", "search": "The learned potential PET-MAD began 18 scans and 40 guesses with the bonds half made, and refined the lowest, which it also tried at 24 other places. Another learned potential climbed from 32 copies of the lowest tops. DFT tried 2 of the lowest paths, and a lower one may exist. Moves between sites and conformers are taken to be faster than the step. One calculator jumped between all these structures, which is the likely cause of any warning on its trajectory's energy.", "known_errors": ["Against 15 barriers of small molecules on Ru, Rh, Ir and NiAl, derived from measurements (three are those of functionals that match molecular beams, one of them RPBE), the mean absolute error was 0.41 eV (46% of the mean size) in rev-vdW-DF2, 0.50 (55%) in r²SCAN+rVV10, 0.35 (39%) in optB88-vdW and 0.16 (18%) in RPBE. On average rev-vdW-DF2 put the 7 from the gas 0.56 eV (77%) too low, the 5 splittings on the surface 0.29 eV (31%) too low and the 3 recombinations 0.28 eV (22%) too high. In rev-vdW-DF2, 29 differences between them of over 0.2 eV (0.87 on average) were 58% off, and 86% had the right sign. So rev-vdW-DF2 missed our pass mark (0.2 eV and 25%, with differences under 50% off and 85% right in sign). RPBE met it. Trends between faces are barely tested. No measured case had a halogen, a precursor or a large ligand, or was on Mo or a silicide.", "A random 162 steps were searched again on PET-MAD alone, about three times as hard and from another seed. In rev-vdW-DF2 its top was over 0.1 eV lower (about 14% of a typical barrier) in 24, and that much higher in 11. Only 10 of the lower ones were converged saddles that lead to the products, and those were at most 0.5 eV lower.", "As a test of the program alone, VASP made r²SCAN+rVV10 single points on the same structures for 1099 steps of smaller fragments without spin. Its barriers differed from our DFT code's by a mean 0.004 eV (0.6% of their mean size), and by at most 0.03."], "outcome": "The top is a saddle that was converged on DFT's forces, with a negative curvature along its mode. DFT relaxations from its two sides gave the structures before and after it. Those could stop at 0.05 eV/Å, so either may be a shelf and no true minimum.", "top_above_the_reactants_eV": {"rev-vdW-DF2": 0.39, "r²SCAN+rVV10": 0.37, "optB88-vdW": 0.47, "RPBE": 0.6, "range": "0.23 eV, 50% of their mean size (0.10 eV without RPBE)"}, "reaction_energy_eV": {"rev-vdW-DF2": -0.13, "r²SCAN+rVV10": -0.24, "optB88-vdW": -0.08, "RPBE": 0.07, "range": "0.31 eV, 238% of their mean size (0.16 eV without RPBE)", "signs": "differ, but only by RPBE's"}, "rates": {"about": "By transition-state theory, at kT/h over the highest in free energy of the top and the two sides, with no tunnelling, diffusion or count of equivalent paths. Where two fragments meet, a constant is per site, and is to be multiplied by both coverages. The adsorbate's atoms vibrate harmonically on a rigid slab, with imaginary modes and those under 50 cm⁻¹ raised to that, which understates the entropy of what is loosely bound.", "°C": [200, 300, 400], "forward": {"rev-vdW-DF2_zero_point_change_to_the_top_eV": -0.12, "rev-vdW-DF2_prefactor_over_the_top_at_300_°C_per_s": "1.9e+12", "log10_rate_constant_per_s": {"rev-vdW-DF2": [9.4, 9.9, 10.3], "r²SCAN+rVV10": [9.6, 10.1, 10.4], "optB88-vdW": [8.5, 9.2, 9.7], "RPBE": [7.2, 8.1, 8.7], "range": [2.4, 2.0, 1.7], "range_without_RPBE": [1.1, 0.9, 0.7]}}, "backward": {"rev-vdW-DF2_zero_point_change_to_the_top_eV": -0.01, "rev-vdW-DF2_prefactor_over_the_top_at_300_°C_per_s": "7.5e+12", "log10_rate_constant_per_s": {"rev-vdW-DF2": [7.4, 8.4, 9.1], "r²SCAN+rVV10": [6.4, 7.6, 8.4], "optB88-vdW": [7.1, 8.2, 8.9], "RPBE": [7.4, 8.4, 9.1], "range": [1.0, 0.8, 0.7], "range_without_RPBE": [1.0, 0.8, 0.7]}}}, "in_rev-vdW-DF2": {"apart": {"CH3CH*": "C to 3 Co; H to 1 Co", "CH2CH*": "C to 3 Co; H to 1 Co; C to 1 Co", "H*": "H to 3 Co"}, "along_the_path": {"before": {"eV_against_the_top_on_the_structures_mesh": -0.37, "parting_C3–H6_Å": 1.1, "bonded": "C to 3 Co; H to 1 Co"}, "top": {"eV_against_the_top_on_the_structures_mesh": 0.0, "parting_C3–H6_Å": 1.52, "bonded": "C to 3 Co; H to 1 Co (×2); C to 1 Co"}, "after": {"eV_against_the_top_on_the_structures_mesh": -0.39, "parting_C3–H6_Å": 2.41, "bonded": "C to 3 Co; H to 1 Co; C to 1 Co; H to 3 Co"}}, "at_the_top": {"bonds_to_the_slab_Å": {"C1–Co(s)": [1.92, 1.97, 2.0], "H2–Co(s)": [1.8], "C3–Co(s)": [2.1], "H6–Co(s)": [1.57]}, "own_bonds_Å": {"C1–H2": 1.16, "C1–C3": 1.45, "C3–H4": 1.09, "C3–H5": 1.1}, "bader_charge_e": -0.5, "bader_charges_e": {"C1": -0.45, "H2": 0.01, "C3": -0.09, "H4": 0.05, "H5": 0.05, "H6": -0.08}, "work_function_eV": {"clean": 5.21, "with_it": 4.59}, "d_band_centre_of_the_bonded_atoms_when_clean_eV": -1.39, "moment_of_the_cell_μB": {"clean": 106.89, "with_it": 104.99}, "largest_move_of_a_slab_atom_Å": 0.14, "wavenumbers_cm-1": "891i 159 220 316 376 423 494 676 890 1000 1065 1133 1199 1414 1694 2356 2972 3047", "structure_Å": "C1 0.00 0.00 1.38; H2 -0.89 -0.63 1.77; C3 0.21 1.19 2.19; H4 1.21 1.37 2.59; H5 -0.59 1.47 2.89; H6 0.19 2.47 1.37; Co(s) -1.31 -0.66 0.03; Co(s) 1.22 -0.68 0.07; Co(s) -0.05 1.53 0.13"}}, "run_times": ["a search for a fragment's poses with the learned potential PET-MAD (70 atoms): 196 s on 16 vCPUs (AMD EPYC).", "a search for a step's saddles with the learned potential PET-MAD (70 atoms): 688 s on 16 vCPUs (Intel Xeon).", "rev-vdW-DF2 search for a saddle and its ends in our DFT code, with the learned potential PET-MAD choosing the steps (70 atoms): 1,206 s on 16 vCPUs (Intel Xeon).", "rev-vdW-DF2 relaxation of a slab in our DFT code (64 atoms): 82 s on 16 vCPUs (Intel Xeon).", "rev-vdW-DF2 single point on a slab in our DFT code, with a search for lower electronic states, 3 runs (64 to 70 atoms): 138 to 294 s each on 16 vCPUs (AMD EPYC, Intel Xeon).", "r²SCAN+rVV10 single point on a slab in our DFT code, with a search for lower electronic states, 2 runs (64 to 70 atoms): 241 to 425 s each on 16 vCPUs (AMD EPYC).", "optB88-vdW single point on a slab in our DFT code, with a search for lower electronic states, 2 runs (64 to 70 atoms): 203 to 277 s each on 16 vCPUs (AMD EPYC, Intel Xeon).", "RPBE single point on a slab in our DFT code, with a search for lower electronic states, 2 runs (64 to 70 atoms): 124 to 308 s each on 16 vCPUs (AMD EPYC, Intel Xeon).", "searches for saddles and their ends with a learned potential, and not DFT (70 atoms): 18 s on one shared H100.", "rev-vdW-DF2 force constants of an adsorbate by finite differences in our DFT code (70 atoms): 845 s on 16 vCPUs (AMD EPYC)."]}